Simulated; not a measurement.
{"formula": "Ca3Ta2O8", "space_group": "Cmce", "property": "dielectric response", "method": {"name": "r²SCAN perturbation theory, at 0 K", "program": "dft", "known_error": "In our tests against measurements, in r²SCAN, electronic permittivities under 5, in transition metals' compounds, were typically 10% off (4 crystals), and static ones under 20 were 4% off (85, mostly measured at room temperature)."}, "notes": ["The indices and the reflectance, at normal incidence, hold well below the gap and above the vibrations, and the polarisability is by Clausius and Mossotti's relation. A single permittivity is a mean over directions, and the single index and the reflectance follow from the mean electronic permittivity. The principal indices are listed lowest first, and the birefringence is their spread.", "Tensors have x along a and y in the plane of a and b, and a Born tensor is that of the atom at its site's listed position, with a row for each direction of the field. An element's sites are numbered in the structure's order.", "The listed frequencies are harmonic, at Γ and transverse, with each degenerate set given once. Stability away from Γ wasn't calculated.", "The values leave out spin–orbit coupling.", "The remaining notes are on the crystal's structure and ground state.", "In a wide-gap oxide of Ti, V, Nb, Ta, Mo or W, the gap in r²SCAN is typically 0 to 15% below the measured edge of absorption, by our tests."], "caution": "The crystal's structure or ground state is in some doubt; see the notes after the results.", "values": {"static_permittivity": 7.93, "electronic_permittivity": 3.2, "ionic_permittivity": 4.73, "refractive_index": 1.79, "principal_refractive_indices": [1.787, 1.789, 1.792], "birefringence": 0.005, "reflectance_below_the_gap": 0.08, "electronic_polarisability_Å3_per_formula_unit": 19.9, "static_permittivity_tensor": [[8.0, 0, 0], [0, 8.06, 0], [0, 0, 7.74]], "electronic_permittivity_tensor": [[3.2, 0, 0], [0, 3.19, 0], [0, 0, 3.21]], "born_charges_e": [{"site": "Ca1", "mean": 2.67, "tensor": [[3.28, 0, 0], [0, 2.03, -0.21], [0, -0.36, 2.71]]}, {"site": "Ca2", "mean": 2.6, "tensor": [[2.38, 0, -0.41], [0, 2.83, 0], [0.01, 0, 2.6]]}, {"site": "Ta", "mean": 3.85, "tensor": [[3.69, 0, 0], [0, 3.98, 0.2], [0, 0.11, 3.88]]}, {"site": "O1", "mean": -2.07, "tensor": [[-1.37, 0, 0], [0, -2.49, 0.92], [0, 0.98, -2.35]]}, {"site": "O2", "mean": -1.97, "tensor": [[-1.45, 0, 0], [0, -3.01, -0.96], [0, -1.04, -1.45]]}, {"site": "O3", "mean": -1.88, "tensor": [[-2.45, 0.13, 0.98], [0.14, -1.17, 0.02], [0.9, -0.07, -2.02]]}], "infrared_active_frequencies_cm-1": [97, 105, 122, 123, 131, 170, 194, 203, 203, 243, 254, 256, 264, 270, 278, 279, 286, 314, 332, 334, 357, 390, 394, 399, 645, 650, 715, 732, 800, 853, 862], "permittivity_that_each_adds": [0.01, 0.02, 0.05, 0.09, 0.01, 0.28, 0.15, 0.25, 0.02, 0.38, 0.11, 0.51, 0.1, 0.39, 0.14, 0.0, 0.29, 0.38, 0.08, 0.17, 0.01, 0.16, 0.04, 0.0, 0.24, 0.34, 0.3, 0.14, 0.05, 0.0, 0.01], "other_optical_frequencies_cm-1": [71, 75, 76, 80, 110, 117, 119, 129, 143, 149, 155, 195, 195, 227, 227, 228, 238, 258, 260, 275, 276, 304, 308, 309, 311, 353, 357, 366, 378, 381, 388, 404, 405, 425, 430, 652, 687, 715, 732, 734, 734, 760, 861, 868], "highest_polar_longitudinal_frequency_cm-1": 871}, "structure": {"cell": {"a": 6.791, "b": 12.611, "c": 9.216}, "sites": [["Ca", "4a", 0, 0, 0], ["Ca", "8e", 0.25, 0.142, 0.25], ["Ta", "8f", 0, 0.1148, 0.6179], ["O", "8f", 0, 0.0024, 0.252], ["O", "8f", 0, 0.2406, 0.7211], ["O", "16g", 0.2209, 0.114, 0.5015]], "relaxed_in": "r²SCAN", "starting_structure": "a calculated one from the Alexandria database"}, "ground_state": {"method": "r²SCAN", "program": "dft", "energy_above_hull_meV_per_atom": 95, "magnetic_order": "none"}, "notes_on_the_results": {"notes": ["Of the 4.73 that the ions add to the mean permittivity, 0.51 comes from the vibration at 256 cm⁻¹ (kinetic energy 71% O and 26% Ca), 0.39 from that at 270 cm⁻¹ (71% Ca and 24% O) and 0.38 from that at 314 cm⁻¹ (58% O and 41% Ca). The lowest vibration that adds 0.1 or more is at 170 cm⁻¹ (63% Ca, 20% Ta and 17% O), and adds 0.28. The polar vibrations' mean frequency, weighted by what each adds and taken over inverse squares, is 268 cm⁻¹. That leaves out those under 123 cm⁻¹, which together add only 0.09.", "The lowest optical vibration's kinetic energy is 77% Ta and 22% O, and the highest one's 100% O.", "The structure's symmetry forbids piezoelectricity.", "The remaining notes are on the crystal's structure and ground state.", "Another structure of this formula, one from the Materials Project in space group I4_1/a, lies 70 meV per atom below the crystal."]}, "run_times": {"this_property": ["r²SCAN DFPT Γ-point phonons, permittivity and Born charges with their ground state (26 atoms, 24 k-points, further k-points of its own for the field's response): 63 s on 16 vCPUs (AMD EPYC)."]}}